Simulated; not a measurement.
{"formula": "TaNbSn", "space_group": "I4mm", "property": "optical response and colour of a metal", "method": {"name": "r²SCAN", "program": "dft", "known_error": "In our tests on 21 metals, its reflectance near 633 nm missed the measured one by 4 percentage points in the median, but by 19 to 28 in copper, TiN and AuAl₂, and in an earlier test by 38 in VN."}, "notes": ["The spectrum is that of independent particles, without local fields or spin–orbit coupling. The free electrons' damping isn't calculated, but taken as 0.1 eV. The transitions between bands are smeared by 0.1 eV, and their lifetimes, which would smooth peaks and dips, are left out.", "A reflectance is a flat surface's at normal incidence, and the colour is that of its mirror reflection in daylight. They and ε are means over polarisations. The film is free-standing and has that mean ε, and the sunlight is AM1.5G. The sphere is far smaller than the wavelength, and a value for a range is a mean over photon energy. The dip is the lowest clear local minimum from 390 to 750 nm, and its place is only rough.", "The lowest plasmon is taken as the first energy at which ε₁ rises through zero with an ε₂ under 2, or under 5 if that zero is sharp. The strongest peak of energy loss can lie far higher."], "structure": {"cell": {"a": 3.547, "c": 9.087}, "sites": [["Ta", "2a", 0, 0, 0], ["Nb", "2a", 0, 0, 0.3471], ["Sn", "2a", 0, 0, 0.6738]], "relaxed_in": "r²SCAN", "starting_structure": "a calculated one from the Alexandria database"}, "values": {"unscreened_plasma_energy_of_free_electrons_eV": 4.09, "least_unscreened_plasma_energy_over_polarisations_eV": 3.89, "polarisation_of_plasmon_and_onset": "along c", "lowest_plasmon_eV": 7.61, "interband_onset_eV": null, "reflectance_percent": {"450 nm": 49, "550 nm": 52, "633 nm": 53, "650 nm": 53}, "permittivity_at_633_nm": {"ε1": 7.3, "ε2": 25}, "dip_in_reflectance": {"wavelength_nm": 400, "reflectance_percent": 48}, "interband_ε2": {"0.5 eV": 8.6, "0.75 eV": 33, "1 eV": 34, "1.25 eV": 33, "1.5 eV": 28, "2 eV": 24, "3 eV": 17, "5 eV": 15}, "colour_CIELAB": {"L*": 77, "a*": 0, "b*": 3, "C*": 3}, "sunlight_absorbed_by_an_opaque_piece_percent": 45, "daylight_through_a_10_nm_film_percent": 20, "width_of_hyperbolic_range_eV": 0.0, "absorption_of_a_small_sphere_in_water_um2_per_um3": {"400 to 700 nm": 11, "700 to 1350 nm": 4.1}, "mean_interband_ε2_from_800_to_2500_nm": 29}, "ground_state": {"method": "r²SCAN", "program": "dft", "energy_above_hull_meV_per_atom": 34, "magnetic_order": "none"}, "notes_on_the_results": {"notes": ["The free electrons' plasma energy is 4.09 eV (3.9 across c and 4.5 along c). The plasmon is given for light polarised along c, where the crystal conducts best. That polarisation's ε₁ first rises through zero at 0.70 eV, but with an ε₂ of 20 that is too damped to count as a plasmon. The lowest zero that is sharp, or has little loss, is the plasmon at 7.61 eV. By axis, the lowest plasmons are: none under 8 eV (a zero at 0.49 eV is too damped) across c and 7.61 eV (a zero at 0.70 eV is too damped) along c.", "Up to 8 eV, the mean ε₂ of the transitions between bands has a local peak of 35 at 1.1 eV. For light polarised along c, the ε₂ of the transitions between bands is already over 1 at 0.3 eV, the lowest energy that is looked at, so no onset is given. A clear window, in which it stays under 1 just above the plasmon, is looked for only where the plasmon lies under 5 eV.", "At 633 nm, depending on the polarisation, it reflects 53% across c and 55% along c, a contrast of 2 points.", "The absorption of a small sphere of it in water has no strong, clear peak between 0.5 and 5 eV, but rises to 35 μm² per μm³ by 5 eV. The sphere's plasmon needs ε₁ near −3.5 and a small ε₂.", "From 0.50 eV to 0.69 eV, ε₁ is negative for one polarisation and positive for another, and that is the widest of several such stretches. But to count as hyperbolic it has to be larger in size than ε₂ in both, and no such range is 0.05 eV wide. Within that stretch it comes nearest at 0.58 eV, where ε is 20 + 26i across c and −17 + 20i along c."]}, "run_times": {"this_property": ["r²SCAN single point with independent-particle optics (3 atoms, 1,125 k-points, 49 bands, k·p interpolation between the k-points): 33 s on 4 vCPUs (AMD EPYC)."]}}